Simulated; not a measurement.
{"formula": "Rb2KCeF6", "space_group": "P2_1/c", "property": "electric field gradients and quadrupole couplings", "method": {"name": "r²SCAN+U (U = 1 eV on Ce)", "program": "dft", "known_error": "In our tests on 74 crystals, none a known magnet or with a U, 83 quadrupole couplings lay typically 10% from the measured ones, but small ones can be far off, and in four salts with nearly degenerate d orbitals Fe's Mössbauer splittings were mostly 1.6 to 3 times too large."}, "notes": ["The gradients are for atoms at rest. Vzz is the tensor's principal value of largest size. A coupling is the size of eQVzz/h, for the isotope's tabulated quadrupole moment Q (Stone, IAEA, INDC(NDS)-0833, 2021). A site's number counts its element's sites in the structure's order.", "Spin–orbit coupling is left out, which can move the gradients at and beside Ce. In our tests it moved some heavy elements' by next to nothing, and Bi's in Bi₂Se₃ by over half.", "The gradients are those of the magnetic state, whose order, uneven filling of the orbitals or slight distortion can give a site a gradient or an asymmetry that the structure's symmetry forbids. Where it makes a site's atoms differ, the largest is given. An NQR line leaves out the hyperfine field of that order, which would split it.", "The remaining notes are on the crystal's structure and ground state.", "In our tests on UO₂, CeO₂ and CeF₃, the gap in r²SCAN+U was about 1 to 3 eV too narrow (against the measured gaps in Chen and Kaltsoyannis, J. Phys. Chem. C 126, 11426, 2022; Lukens et al., Chemical Science, 2023; and Itoh et al., Journal of Luminescence, 2009).", "r²SCAN+U can choose the wrong magnetic order, or give one to a crystal that really has none."], "caution": "The crystal's structure or ground state is in some doubt; see the notes after the results.", "structure": {"cell": {"a": 6.595, "b": 6.8, "c": 11.34, "beta": 124.57}, "sites": [["Rb", "4e", 0.2283, 0.0509, 0.7464], ["K", "2a", 0, 0, 0], ["Ce", "2d", 0.5, 0, 0.5], ["F", "4e", 0.1717, 0.1897, 0.4503], ["F", "4e", 0.2489, 0.7279, 0.4354], ["F", "4e", 0.3745, 0.0491, 0.2671]], "relaxed_in": "r²SCAN+U (U = 1 eV on Ce)", "starting_structure": "a guess, made by putting other elements into another crystal's structure, and relaxing or resizing it with learned potentials"}, "values": {"sites": {"Rb": {"Vzz_1e21_V_per_m2": -2.96, "asymmetry": 0.79, "isotope": "87Rb", "quadrupole_coupling_size_MHz": 9.56, "highest_NQR_line_MHz": 5.26}, "K": {"Vzz_1e21_V_per_m2": -0.79, "asymmetry": 0.23, "Vzz_axis": "at 35° to its shortest bond (to F)", "isotope": "39K", "quadrupole_coupling_size_MHz": 1.15, "highest_NQR_line_MHz": 0.581}, "Ce": {"Vzz_1e21_V_per_m2": null}, "F1": {"Vzz_1e21_V_per_m2": 0.48, "asymmetry": 0.73}, "F2": {"Vzz_1e21_V_per_m2": -0.43, "asymmetry": 0.49}, "F3": {"Vzz_1e21_V_per_m2": 0.147, "asymmetry": 0.46}}}, "ground_state": {"method": "r²SCAN+U", "program": "dft", "energy_above_hull_meV_per_atom": 24, "magnetic_order": "ferromagnetic", "kind_of_order_is_decided_in_this_method": false}, "notes_on_the_results": {"notes": ["In 10²¹ V/m², Vzz comes out as +3.72 (asymmetry 0.31) at Ce. That isn't given as a value, since the f shell may be partly filled, and this calculation can't be relied on for which of its orbitals are filled.", "The remaining notes are on the crystal's structure and ground state.", "The magnetic order is undecided, since the lowest states are too close to rank with confidence.", "The electrons with a U may settle in several states, and this is the lowest that a search found in this cell."]}, "run_times": {"this_property": ["r²SCAN+U single point with electric field gradients (20 atoms, 96 k-points, spin-polarised): 15 s on 16 vCPUs (AMD EPYC)."]}}